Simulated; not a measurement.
{"property": "formation energy and charge levels of a defect in a 2D semiconductor or insulator", "host": "monolayer MoSe₂ (2H)", "formula": "MoSe2", "defect": "the atoms of NO on a site of Se", "symbol": "NO_Se", "series": ["Groups on a site of Se, in monolayer MoSe₂, with what is put in changing", "Monolayers with NO on the site of an anion, with the host changing"], "method": "Plane-wave PAW DFT in our DFT code, on a free-standing monolayer that repeats only in its plane, with no symmetry and no vibrations. r²SCAN+rVV10 made 90 rough relaxations in a cell of 48 sites at one k-point, from different sites, remade bonds, random moves and net spins, and from the lowest neutral shapes among 120 relaxations in the learned potential PET-MAD and in another. r²SCAN+rVV10 relaxed the lowest few at each charge in the main cell of 108 sites at Γ, and HSE06, which has no dispersion here, relaxed the lowest few of those, and each charge's shape at the next. r²SCAN+rVV10 also tried HSE06's lowest. rev-vdW-DF2 relaxed only r²SCAN+rVV10's lowest, or failing that HSE06's. Each of these three functionals has its own lattice, which is held. Forces were brought under 0.025 eV/Å. The charges from −2 to +2 were tried. The screened hybrid is a single point on HSE06's structure. It is r²SCAN with a share of exact exchange that follows the sheet's calculated screening, from 6% at short range to 100% at long range. Spin–orbit coupling is only in the values that name it, which are single points with any moment along the normal. Each listed charge's lowest state in the main cell was tested by our DFT code's search for lower electronic states. A charged cell is corrected to a lone defect by our own form of the dielectric-slab correction (after Komsa and others, Phys. Rev. X 4, 031044), with r²SCAN+rVV10's static polarisabilities and the far atoms' potentials.", "lab_check_and_known_error": "This kind missed its lab check for levels, sites and ionisation energies, and passed it for the type of doping. The levels were measured by tunnelling in Mo and W dichalcogenides on substrates, while these sheets are free, and are themselves uncertain by 0.1 to 0.35 eV. With spin–orbit shifts added, HSE06's one-electron levels missed 21 measured depths by 0.30 eV on average (14% of the gap, against a mark of 10%), mostly by being shallower, and ordered 87% of clearly different pairs rightly. Its charge transition levels missed 12 by 0.29 eV (15%), the screened hybrid's by 0.27 (14%), and both ordered only 55% rightly. HSE06 had the measured type of doping in 24 of 26 cases, and the site, shape or spin in 10 of 14, some of them measured on thicker crystals, and two hosts' ionisation energies missed by 3% on average. Before doubtful measurements were set aside those were 25 of 29, 10 of 15 and, for three hosts, 6%. No formation energy was checked against a measurement. In r²SCAN+rVV10, and mostly in Mo and W dichalcogenides, a cell about twice as large moved formation energies and levels by 0.02 eV on average (under 1% of the mean energy or gap), though a shallow carrier's can move by 0.2. In that functional VASP repeated 49 formation energies to 0.02 eV on average (0.7% of their mean size), and 99 levels to under 0.01 eV (0.3% of the gap). In 59 cases from across this kind, a search with three times the starts found an HSE06 state that was over 0.1 eV lower (4% of a typical gap) at 10 of 195 charges, by up to 0.85 eV, though at none in a Mo or W dichalcogenide.", "definitions": "A defect counts as named while its guests stay near their sites and no other atom leaves its own by most of a bond. Other defects of the same atoms, such as swaps, weren't searched in full. Charge transition levels are thermodynamic, between the lowest shapes and spins found at each charge, and include the weakly screened energy of charging a sheet in vacuum. Of the band gaps, only the screened hybrid's and G₀W₀'s have that energy too, so a level just beyond another method's edge (a negative depth) can be inside a free sheet's gap. The screened hybrid's depths can be a few tenths of an eV too large, as its gap is mostly wider than G₀W₀'s and lacks spin–orbit coupling. A substrate or a dielectric would narrow the gap, and make donors and acceptors shallower. A carrier spreads over the cell if its mean weight on the outer half of the atoms is over 60% of that on all. A charge that is only such a carrier isn't counted, and a method that doesn't hold a charge has no value for its levels. A defect that is positive at mid-gap acts as a donor, and one that is negative as an acceptor, while a neutral one may still be a deep trap. There two charges are given where a level lies within 0.1 eV, and a neutral defect's spread carrier counts as given up. The screening length is 2π times the in-plane polarisability. One-electron levels are Kohn–Sham eigenvalues above that method's valence band, aligned by the far atoms with no charge correction. They're among the ten bands on either side of the last filled one, less those that spread over the cell. Without spin or spin–orbit coupling each holds two electrons. HSE06's solid reservoirs have r²SCAN+rVV10's cells, which are scaled to its own minimum unless they hold layers, chains or molecules. In a limit that is rich in one of the host's elements, the monolayer sets the other's, and no further compound is considered. A method in which the monolayer is unstable against its elements has no such limits. Heights count from the bent sheet, and nearest atoms are in Å from the defect's middle, with z along the normal. Moments are Hirshfeld's. A small v is a vacancy.", "notes": ["In HSE06 and r²SCAN+rVV10 neutral NO_Se is metastable, since the same atoms are lower as another defect, which is described at the end. No barrier between them was calculated, and no other neutral value is of that form.", "In r²SCAN+rVV10 the level to the charge +2 lies well inside the valence band, and isn't listed.", "At the charge -2, r²SCAN+rVV10 didn't hold a further electron at the defect.", "In HSE06 the charge +1 is stable over less than 0.15 eV, which is within the method's error."], "host_values": {"lattice_constants_Å": {"HSE06": [3.281], "r²SCAN+rVV10": [3.304], "rev-vdW-DF2": [3.304]}, "bonds_in_HSE06_Å": {"Mo–Se": [2.51]}, "band_gap_eV": {"HSE06": 1.98, "screened hybrid": 2.44, "r²SCAN+rVV10": 1.57, "rev-vdW-DF2": 1.49, "r²SCAN+rVV10 with spin–orbit coupling": 1.46, "G₀W₀ from r²SCAN, on HSE06's structure": 2.18}, "valence_band_from_the_vacuum_eV": {"HSE06": -5.72, "screened hybrid": -5.99, "r²SCAN+rVV10": -5.58, "rev-vdW-DF2": -5.53, "r²SCAN+rVV10 with spin–orbit coupling": -5.48}, "static_screening_length_in_r²SCAN+rVV10_Å": 49.5, "carriers_trapped_by_the_perfect_sheet": {"about": "In the same cells and methods, the sheet with no defect was searched for a pair of holes or of electrons that traps itself, from joined atoms and broken bonds, and in HSE06 for a single carrier, from a few distortions. A positive depth means that they are lower trapped than in the band, and a negative one that the state is metastable. No barrier to trapping was calculated, and none of this was checked against a measurement.", "states": [{"carriers": "an electron", "structure_in_HSE06": "No bond is made or broken. The largest moment is 0.53 μB, on Mo.", "transition": "(0/-1)", "below_the_conduction_band_eV": {"HSE06": -0.29, "screened hybrid": -0.07}}]}, "formation_energy_eV_per_formula_unit": {"HSE06": -2.31, "r²SCAN+rVV10": -2.05, "rev-vdW-DF2": -1.85}}, "formation_energy_when_neutral_eV": {"caution": "Some of these results are doubtful; see the notes after them.", "from N₂ gas, O₂ gas and solid Se (P3_121)": {"HSE06": 1.58, "r²SCAN+rVV10": 0.99, "rev-vdW-DF2": 0.79}, "on the two limits": "They are lower bounds, since a guest's own compounds with the host's elements may form first, which can raise them by several eV.", "Mo-rich, with N from N₂ gas and O from O₂ gas": {"HSE06": 0.43, "r²SCAN+rVV10": -0.04, "rev-vdW-DF2": -0.13}, "Se-rich, with N from N₂ gas and O from O₂ gas": {"HSE06": 1.58, "r²SCAN+rVV10": 0.99, "rev-vdW-DF2": 0.79}, "notes_on_the_results": {"caution": ["At the charge 0 the same atoms were 0.3 eV lower as another defect, in HSE06, which isn't counted."]}}, "charge_with_the_Fermi_level_at_mid_gap": {"HSE06": "0", "screened hybrid": "0", "r²SCAN+rVV10": "0", "rev-vdW-DF2": "0 or -1"}, "charges_stable_within_the_gap": {"HSE06": [1, 0, -1], "screened hybrid": [1, 0, -1]}, "charge_transition_levels": [{"transition": "(+1/0)", "caution": "Some of these results are doubtful; see the notes after them.", "from_the_vacuum_eV": {"HSE06": -5.58, "screened hybrid": -5.65, "r²SCAN+rVV10": -5.59, "rev-vdW-DF2": -5.56, "r²SCAN+rVV10 with spin–orbit coupling": -5.59}, "above_the_valence_band_eV": {"HSE06": 0.14, "screened hybrid": 0.33, "r²SCAN+rVV10": -0.01, "rev-vdW-DF2": -0.03, "r²SCAN+rVV10 with spin–orbit coupling": -0.11}, "below_the_conduction_band_eV": {"HSE06": 1.84, "screened hybrid": 2.1, "r²SCAN+rVV10": 1.58, "rev-vdW-DF2": 1.52, "r²SCAN+rVV10 with spin–orbit coupling": 1.57}, "notes_on_the_results": {"caution": ["At the charge +1 the same atoms were 0.2 eV lower as another defect, in r²SCAN+rVV10's rough search, which isn't counted. At the charge 0 the same atoms were 0.3 eV lower as another defect, in HSE06, which isn't counted."]}}, {"transition": "(0/-1)", "caution": "Some of these results are doubtful; see the notes after them.", "from_the_vacuum_eV": {"HSE06": -4.56, "screened hybrid": -4.64, "r²SCAN+rVV10": -4.68, "rev-vdW-DF2": -4.77, "r²SCAN+rVV10 with spin–orbit coupling": -4.67}, "above_the_valence_band_eV": {"HSE06": 1.17, "screened hybrid": 1.35, "r²SCAN+rVV10": 0.9, "rev-vdW-DF2": 0.76, "r²SCAN+rVV10 with spin–orbit coupling": 0.81}, "below_the_conduction_band_eV": {"HSE06": 0.81, "screened hybrid": 1.09, "r²SCAN+rVV10": 0.67, "rev-vdW-DF2": 0.73, "r²SCAN+rVV10 with spin–orbit coupling": 0.66}, "notes_on_the_results": {"caution": ["At the charge 0 the same atoms were 0.3 eV lower as another defect, in HSE06, which isn't counted."]}}], "agreement_of_the_methods": "HSE06, r²SCAN+rVV10 and rev-vdW-DF2 agree on the sign of the formation energy from the elements, and span 0.79 eV, or 50% of the largest. HSE06, screened hybrid, r²SCAN+rVV10 and rev-vdW-DF2 agree on its charge at mid-gap, though a level lies close to there. From the vacuum, the 4 functionals' (+1/0) levels span 0.09 eV, or 5% of HSE06's gap. From the vacuum, the 4 functionals' (0/-1) levels span 0.21 eV, or 11% of HSE06's gap.", "states": [{"charge": 1, "method": "HSE06", "net_spin_μB": 0, "structure": "One N lies 0.70 Å inwards and 0.16 Å sideways from a site of Se, with 1 O at 1.29 Å and 3 Mo at 2.05 (×2) and 2.08 Å. One O lies 0.31 Å outwards and 0.64 Å sideways from a site of Se, with 1 N at 1.29 Å and 1 Mo at 2.15 Å.", "Bader_charges_e": ["N -0.56", "O -0.56"], "one_electron_levels_in_the_gap_eV": {"HSE06": ["1.04: empty, 51% on Mo, 34% on Se, 9% on O, 6% on N"], "r²SCAN+rVV10 with spin–orbit coupling": ["0.55 (×2): empty"]}, "charge_correction_eV": 0.7, "nearest_atoms": ["N 0.35 -0.20 0.92", "O -0.35 0.20 1.94", "Mo 0.23 -1.98 -0.10", "Mo 1.83 0.79 -0.10", "Mo -1.30 0.75 0.09", "Se 0.19 -0.11 -1.82", "Se -1.42 2.77 1.64", "Se -3.11 -0.15 1.64", "Se 1.84 -2.92 1.59", "Se 3.45 -0.13 1.59", "Se 1.84 2.64 1.62", "Se -1.37 -2.91 1.62", "Mo 3.49 -2.01 -0.06"], "next_states_found": [{"higher_by_eV": {"HSE06": 0.36}, "net_spin_μB": 2, "structure": "One N lies 0.55 Å inwards from a site of Se, with 1 O at 1.22 Å and 3 Mo at 2.17 Å. One O lies 0.67 Å outwards from a site of Se, with 1 N at 1.22 Å."}]}, {"charge": 0, "method": "HSE06", "net_spin_μB": 1, "structure": "One N lies 0.57 Å inwards and 0.08 Å sideways from a site of Se, with 1 O at 1.26 Å and 3 Mo at 2.11 (×2) and 2.20 Å. One O lies 0.68 Å outwards and 0.08 Å sideways from a site of Se, with 1 N at 1.26 Å.", "largest_moments_μB": ["O 0.48", "Mo 0.37", "N 0.13"], "Bader_charges_e": ["N -0.52", "O -0.45"], "one_electron_levels_in_the_gap_eV": {"HSE06": ["1.26: down, empty, 40% on Mo, 32% on O, 19% on Se, 9% on N"], "r²SCAN+rVV10 with spin–orbit coupling": ["0.55: empty"]}, "nearest_atoms": ["N 0.07 -0.04 1.02", "O -0.07 0.04 2.27", "Mo 1.58 0.92 -0.11", "Mo -0.01 -1.83 -0.11", "Mo -1.58 0.91 -0.08", "Se -0.01 0.00 -1.83", "Se 3.20 0.01 1.59", "Se 1.59 -2.78 1.59", "Se 1.61 2.77 1.60", "Se -1.60 -2.78 1.60", "Se -1.61 2.79 1.60", "Se -3.22 0.00 1.60", "Mo 3.27 -1.89 -0.05"], "next_states_found": [{"higher_by_eV": {"HSE06": 0.27}, "net_spin_μB": 1, "structure": "One N lies 0.72 Å inwards and 0.21 Å sideways from a site of Se, with 1 O at 1.31 Å and 3 Mo at 2.00 and 2.05 (×2) Å. One O lies 0.34 Å outwards and 0.55 Å sideways from a site of Se, with 1 N at 1.31 Å and 1 Mo at 2.14 Å."}]}, {"charge": -1, "method": "HSE06", "net_spin_μB": 0, "structure": "One N lies 0.55 Å inwards from a site of Se, with 1 O at 1.26 Å and 3 Mo at 2.15 Å. One O lies 0.71 Å outwards from a site of Se, with 1 N at 1.26 Å.", "Bader_charges_e": ["N -0.52", "O -0.60"], "one_electron_levels_in_the_gap_eV": {"HSE06": ["0.41 (×2): filled, 40% on Mo, 31% on O, 18% on Se, 11% on N"], "r²SCAN+rVV10 with spin–orbit coupling": ["0.44 (×2): filled", "0.47 (×2): filled"]}, "charge_correction_eV": 0.77, "nearest_atoms": ["N 0.00 0.00 1.01", "O 0.00 0.00 2.27", "Mo 0.00 -1.81 -0.15", "Mo -1.57 0.90 -0.14", "Mo 1.57 0.90 -0.15", "Se 0.00 0.00 -1.89", "Se -1.60 2.75 1.57", "Se 1.58 -2.76 1.57", "Se 3.18 0.01 1.57", "Se 1.60 2.75 1.57", "Se -3.18 0.01 1.57", "Se -1.58 -2.76 1.57"]}], "lowest_neutral_shapes_of_the_search": [{"method": "r²SCAN+rVV10, roughly, in the small cell", "above_the_lowest_eV": 0.0, "net_spin_μB": 1, "structure": "One N lies 0.57 Å inwards and 0.09 Å sideways from a site of Se, with 1 O at 1.26 Å and 3 Mo at 2.12 (×2) and 2.22 Å. One O lies 0.68 Å outwards and 0.06 Å sideways from a site of Se, with 1 N at 1.26 Å."}, {"method": "r²SCAN+rVV10, roughly, in the small cell", "above_the_lowest_eV": 0.21, "net_spin_μB": 1, "structure": "One N lies 0.72 Å inwards and 0.20 Å sideways from a site of Se, with 1 O at 1.32 Å and 3 Mo at 2.02 and 2.07 (×2) Å. One O lies 0.35 Å outwards and 0.55 Å sideways from a site of Se, with 1 N at 1.32 Å and 1 Mo at 2.16 Å."}, {"method": "r²SCAN+rVV10, roughly, in the small cell", "above_the_lowest_eV": 0.45, "net_spin_μB": 1, "structure": "One N lies in the sheet's middle plane, in a hollow, with 3 Mo at 1.98 Å. One O lies 0.67 Å inwards and 0.17 Å sideways from a site of Se, with 3 Mo at 1.99 and 2.17 (×2) Å."}, {"method": "r²SCAN+rVV10, roughly, in the small cell", "above_the_lowest_eV": 0.76, "net_spin_μB": 1, "structure": "One N lies 0.78 Å inwards from a site of Se, with 3 Mo at 1.98 (×2) and 2.01 Å. One O lies 1.52 Å beyond the sheet's outer plane of atoms, in line with a site of Se along the normal, with 1 Se at 1.64 Å."}], "the_same_neutral_atoms_as_another_defect": {"lower_by_eV": {"HSE06": 0.32, "r²SCAN+rVV10": 0.49}, "method": "HSE06", "net_spin_μB": 1, "structure": "One Se lies 1.25 Å outwards and 0.06 Å sideways from a site of Se, with 1 N at 1.83 Å. From it, that site's other neighbours are 3 Mo at 3.36 and 3.46 (×2) Å. One N lies 0.58 Å inwards from a site of Se, with 1 Se at 1.83 Å and 3 Mo at 2.11 Å. One O lies 0.69 Å inwards from a site of Se, with 3 Mo at 2.04 Å. Those two sites are 4.66 Å apart."}, "run_times": ["r²SCAN+rVV10 single point in our DFT code (48 atoms): 16 s on 4 vCPUs (AMD EPYC).", "r²SCAN+rVV10 rough relaxations of the search, up to eight in turn, in our DFT code, 17 runs (49 atoms): 107 to 4,510 s each on 4 vCPUs (AMD EPYC, Intel Xeon).", "relaxations with a learned potential, and not DFT (49 atoms): 7 s on one shared H100.", "relaxations with the learned potential PET-MAD, and not DFT (49 atoms): 128 s on 16 vCPUs (AMD EPYC).", "r²SCAN+rVV10 single point in our DFT code, 5 runs (108 to 109 atoms): 47 to 159 s each on 16 vCPUs (AMD EPYC, Intel Xeon).", "r²SCAN+rVV10 relaxation in our DFT code, 11 runs (109 atoms): 65 to 845 s each on 16 vCPUs (AMD EPYC, Intel Xeon).", "HSE06 single point in our DFT code (108 atoms): 20 s on one H200.", "HSE06 relaxation in our DFT code, 5 runs (109 atoms): 331 to 939 s each on 16 vCPUs (AMD EPYC, Intel Xeon, Intel Xeon 6975P-C).", "r²SCAN+rVV10 search for a lower electronic state in our DFT code, 4 runs (109 atoms): 312 to 2,075 s each on 16 vCPUs (AMD EPYC, Intel Xeon).", "HSE06 search for a lower electronic state in our DFT code (109 atoms): 6,039 s on 32 vCPUs (Intel Xeon).", "HSE06 relaxation in our DFT code (109 atoms): 28 s on one H100.", "HSE06 search for a lower electronic state in our DFT code, 3 runs (109 atoms): 68 to 78 s each on one H100.", "screened hybrid single point in our DFT code (108 atoms): 43 s on one H200.", "screened hybrid single point with a search for a lower electronic state in our DFT code, 3 runs (109 atoms): 55 to 134 s each on one H100.", "rev-vdW-DF2 single point in our DFT code (108 atoms): 37 s on 16 vCPUs (AMD EPYC).", "rev-vdW-DF2 relaxation with a search for a lower electronic state in our DFT code, 3 runs (109 atoms): 78 to 353 s each on 16 vCPUs (AMD EPYC, Intel Xeon).", "r²SCAN+rVV10 spin–orbit single point in our DFT code (108 atoms): 20 s on one H200.", "r²SCAN+rVV10 spin–orbit single point with a search for a lower electronic state in our DFT code, 2 runs (109 atoms): 25 to 31 s each on one H100.", "r²SCAN+rVV10 spin–orbit single point with a search for a lower electronic state in our DFT code (109 atoms): 1,076 s on 32 vCPUs (Intel Xeon)."]}